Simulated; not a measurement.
{"formula": "Bi2O(PO4)", "space_group": "C2/c", "property": "effective masses", "method": {"name": "r²SCAN without spin–orbit coupling or phonons, as the bare bands' conductivity masses, averaged over each edge's carriers at 300 K", "program": "The DFT code and BoltzTraP2 26.3.1", "known_error": "Without spin–orbit coupling, masses in compounds of Tl, Pb, Bi, Po or At can be far off, and in our tests on two lead chalcogenides were about four times the measured ones or more."}, "notes": ["A carrier's mass is the harmonic mean over directions.", "The distance to the next band is the least at one k-point, among the states within 0.1 eV of the edge.", "Spin–orbit coupling on its heavy atoms can change the masses markedly.", "Coordinates of k are in the reciprocal axes of the conventional cell.", "The remaining notes are on the crystal's structure and ground state.", "The gap in r²SCAN is typically 20 to 30% too narrow, by our tests.", "With spin–orbit coupling a gap in r²SCAN is usually too narrow, so it needn't be nearer the real one than the gap without."], "values": {"electron_mass_mₑ": 1.2, "electron_masses_by_direction_mₑ": {"at 4° from [101]": 0.56, "along b": 1.9, "along [10−1]": 6.2}, "electron_density_of_states_mass_mₑ": 2.6, "effective_density_of_conduction_states_at_300_K_per_cm3": 1e+20, "conduction_bottom_at": "near k = (0, 0.59, 0)", "distance_to_the_next_conduction_band_eV": 0.15, "hole_mass_mₑ": 1.5, "hole_masses_by_direction_mₑ": {"at 4° from [101]": 0.68, "along b": 2.6, "along [10−1]": 5.0}, "hole_density_of_states_mass_mₑ": 3.2, "effective_density_of_valence_states_at_300_K_per_cm3": 1.4e+20, "valence_top_at": "near k = (0, 0.59, 0)", "distance_to_the_next_valence_band_eV": 0.25}, "structure": {"cell": {"a": 12.427, "b": 7.152, "c": 13.335, "beta": 115.28}, "sites": [["Bi", "8f", 0.0637, 0.1996, 0.4799], ["Bi", "8f", 0.1363, 0.2012, 0.8351], ["P", "8f", 0.1688, 0.3095, 0.2866], ["O", "8f", 0.0602, 0.0946, 0.9569], ["O", "8f", 0.1019, 0.3069, 0.16], ["O", "8f", 0.1414, 0.1323, 0.3393], ["O", "8f", 0.1372, 0.4731, 0.3429], ["O", "8f", 0.1959, 0.1851, 0.685]], "relaxed_in": "r²SCAN", "starting_structure": "a calculated one from the Alexandria database"}, "ground_state": {"method": "r²SCAN", "program": "dft", "energy_above_hull_meV_per_atom": 74, "magnetic_order": "none"}, "run_times": {"this_property": ["r²SCAN single point with band energies, 6 runs (32 atoms, 24 k-points): from 10 s (bands at 7 k-points) to 1.8 min (bands at 320 k-points) on 16 vCPUs (AMD EPYC), summing to 6.5 min.", "r²SCAN single point with band energies (32 atoms, 24 k-points, bands at 2 k-points): 24 s on 4 vCPUs (AMD EPYC).", "BoltzTraP2, band interpolation and Boltzmann transport (32 atoms, 5 bands, 510 irreducible k-points): 13 s on 4 vCPUs (AMD EPYC).", "Together these used 1.8 vCPU-hours."]}}